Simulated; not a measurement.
{"property": "binding of a point defect to a dislocation", "host": "Si", "host_structure": "diamond-cubic", "dislocation": "Frank partial of interstitial type", "burgers_vector": "1/3⟨111⟩, 3.14 Å long", "line": "⟨110⟩", "fault_plane": "{111}", "form": "5/7 ring, with every atom fourfold (rings as seen along the line)", "defect": "Pt in place of Si", "series": ["Substitutes for Si, and its vacancy, at the Frank partial of interstitial type in Si, by defect", "Pt in place of Si at the dislocations of Si, by dislocation", "Substitutional Pt at the Frank partial of interstitial type in diamond-cubic elements, by host"], "definition": "The defect's energy in the perfect crystal less that at its best place found at the core, each over the same cell without it, so that a positive value means attraction. The defect is defined by the atoms added and removed, and may take any shape. The main value has the Fermi level at the middle of each method's own gap, and on each side the charge that HSE06 makes stable there, among those found. The cores' own bands keep their filling.", "cell": "A periodic cell of 624 atoms, 15.4 Å long along the line, has two straight dislocations of opposite sign, joined by a ribbon of extrinsic stacking fault. Each lies 19 Å from the nearest other, and the cell was strained to cancel its mean stress, except along the line. One dislocation takes the defect.", "method": "Plane-wave PAW DFT in our DFT code, at 0 K, with no vibrations or spin–orbit coupling. Every run has a cutoff of 330 eV (the middle of its fade, and below the program's default for many elements) and Gaussian smearing of 0.01 eV. r²SCAN relaxed the structures, at its own lattice. The values in HSE06 and a dielectric-dependent r²SCAN hybrid (8.5% exact exchange, which is 1/ε∞ in r²SCAN) are single points on those. Each supercell's energy follows our DFT code's search for lower electronic states, magnetic ones included. The reference is a perfect supercell of 576 atoms with the same length along the line. Forces are under 0.02 eV/Å, at the k-point (¼, ¼, ¼). Charged cells have Kumagai and Oba's correction, with r²SCAN's static permittivity (a mean of 11.7), and the two cells are aligned by the potential at the atoms farthest from the cores. A charge counts only where our own test finds its carriers bound to the defect, and not spread through the cell or along a core. A carrier that only a hybrid's own relaxation would trap is missed.", "search": "At the core the learned potential PET-MAD made 66 relaxations, from unlike sites and from random leaps. At each charge of the main search another learned potential relaxed 46 starts. DFT relaxed 20 structures: the lowest of those and some sites picked for their strain or bonding, and at other charges its own lowest and some with a bond opened. The perfect crystal was searched likewise, with 5 in DFT.", "known_errors": "This kind of calculation missed its small check against measurements. In Si, r²SCAN binds neutral O 44% and neutral B 90% more strongly than measured, and neutral Au 53% more weakly, though measurements average over sites. A weaker check of sites, mostly against images of nitride alloys, passed with 9 of 10: in eight cases in GaN, AlN and diamond (four from one experiment) r²SCAN puts the solute on the observed side of the core, as its size alone would, and in GaN it picks the dislocation that gathers more Al, but not the one that gathers more Mg. Binding energies in other hosts, and the charge levels, are unchecked. In 15 repeats, a cell with 1.8 times the atoms changed r²SCAN's binding by 0.025 eV (3%) on average, and by up to 0.08 eV (20%) for a charged dopant in GaAs. In 5, a longer line changed it by 0.016 eV (1%) on average. In 29 random cases, two searches from different seeds, one twice as wide and neither with exchanges of atoms, gave main values within 0.05 eV in 25. For a vacancy and an interstitial in SiC they differed by 0.6 and 0.7 eV (19 and 66%). In 6 cases the energy at some charge differed by over 0.1 eV, so the other charges and the levels are less sure. On 67 bindings in 14 semiconductors, r²SCAN in VASP differed by 0.024 eV (2%) on average, and at most by 0.18 eV (43%), for Cu in InP. That leaves out five in which VASP ended in another spin state, and those in which it gave no value. In 58 tests of r²SCAN, PBEsol and RPBE on small cells, these settings gave forces within 0.5% of those at 600 eV with the default cores.", "charge": {"at_the_core": 0, "in_the_perfect_crystal": 0}, "binding_energy_eV": {"r²SCAN": 1.42, "HSE06": 1.49, "dielectric-dependent r²SCAN hybrid": 1.43}, "agreement": "All find attraction. They span 0.07 eV, or 5% of their mean size.", "second_code": {"about": "r²SCAN single points on the same structures and k-points, in VASP at 520 eV with its own PAW files and from the same starting moments, with the charge 0 on both sides.", "binding_eV": {"VASP": 1.41, "our DFT code": 1.42}}, "by_charge": {"+2": {"r²SCAN at the core": "leaves holes in a band", "r²SCAN in the perfect crystal": "4 Si at 2.36 Å, 0.0 μB"}, "+1": {"r²SCAN at the core": "leaves holes in a band", "r²SCAN in the perfect crystal": "4 Si at 2.35–2.36 Å, 1.0 μB"}, "0": {"r²SCAN at the core": "6 Si at 2.38–2.62 Å, 0.0 μB", "r²SCAN in the perfect crystal": "4 Si at 2.33–2.34 Å, 0.0 μB", "binding_eV": {"r²SCAN": 1.42, "HSE06": 1.49}}, "−1": {"r²SCAN at the core": "5 Si at 2.33–2.60 Å, 1.0 μB", "r²SCAN in the perfect crystal": "4 Si at 2.32–2.33 Å, 1.0 μB", "binding_eV": {"r²SCAN": 1.66, "HSE06": 1.75}}, "−2": {"r²SCAN at the core": "5 Si at 2.33–2.60 Å, 0.0 μB, but not stable while the clean core is neutral, so the core itself may hold these carriers", "r²SCAN in the perfect crystal": "4 Si at 2.31 Å, 0.0 μB, and metastable, as freeing carriers to a band gains 0.24 eV"}}, "charge_levels": {"about": "Transitions between the charges that count, in eV above the perfect crystal's valence edge, so with no shallow, hydrogen-like ones. HSE06 has only the charges that r²SCAN makes stable, or nearly so, in or near its gap, at the core or in the crystal. The core's are given only within the window in which the clean core stays neutral, as judged by the clean array's bands and by opening a bond to trap two carriers.", "r²SCAN": {"crystal's_gap": 0.77, "in_the_perfect_crystal": {"+1/0": 0.25, "0/−1": 0.66}, "window": [0.16, 0.42], "at_the_core": "none found", "binding_eV_with_the_Fermi_level_at_the_window's_ends": [1.34, 1.42]}, "HSE06": {"crystal's_gap": 1.15, "in_the_perfect_crystal": {"+2/+1": 0.07, "+1/0": 0.35, "0/−1": 0.88}, "window": [0.19, 0.8], "at_the_core": {"0/−1": 0.62}, "binding_eV_with_the_Fermi_level_at_the_window's_ends": [1.33, 1.67]}}, "by_place": {"about": "r²SCAN's binding at each unlike place that it relaxed, with the charge 0 there and in the perfect crystal.", "columns": ["x from the core's middle (Å)", "y", "the clean site's volume (% over the crystal's)", "nearest atoms", "binding (eV)"], "rows": [[-0.4, -0.4, -2.9, "6 Si at 2.38–2.62 Å", 1.42], [-0.3, -0.3, -2.9, "6 Si at 2.36–2.92 Å", 1.41], [0.4, 1.1, -3.9, "4 Si at 2.33–2.43 Å", 1.4], [-1.8, -1.3, 5.0, "4 Si at 2.37–2.43 Å", 1.22], [2.1, 0.8, -11.9, "6 Si at 2.37–2.64 Å", 0.99], [-2.7, 2.3, 10.2, "4 Si at 2.37–2.49 Å", 0.87], [8.2, 10.2, 0.0, "4 Si at 2.33–2.35 Å", 0.19, "between the dislocations"]]}, "structures_in_r²SCAN": {"about": "Of the main states. Atoms are given in Å from the guest, with z along the line, and at the core y normal to {111}. The crystal's nearest neighbours are 2.36 Å apart. A Löwdin charge depends on its basis, and suits only a comparison of the two places.", "clean_core": {"period_ang": 3.85, "in_7.70_ang_of_line": {"rings_of_3_4_5_or_7_atoms": {"5": 4, "7": 6}, "atoms_without_their_four_usual_neighbours": {}}, "shortest_and_longest_bonds_ang": {"Si–Si": [2.26, 2.54]}, "least_and_greatest_bond_angle_deg": [86, 133]}, "at_the_core": {"ang_from_the_core's_middle": 0.5, "side": "level with its middle", "clean_site's_Voronoi_volume_percent_over_the_crystal's": -2.9, "clean_site's_neighbours": {"Si": 4}, "electron's_potential_energy_at_the_clean_site_over_the_far_atoms'_eV": 0.02, "nearest_atoms": "6 Si at 2.38–2.62 Å", "ang_off_its_site": 0.64, "host_atoms_that_moved_over_0.3_bonds": 0, "Lowdin_charge_e": 0.47, "moment_added_to_the_cell_muB": 0.0, "atoms": ["Pt 0.00 0.00 0.00", "Si -1.53 -0.87 -1.61", "Si 0.77 1.19 -1.95", "Si 1.02 1.41 1.69", "Si 1.88 -1.56 -0.05", "Si -2.45 0.41 0.34", "Si -1.21 -0.80 2.17", "Si 0.57 0.19 3.60", "Si -2.48 2.88 0.19", "Si 3.10 1.08 -2.01", "Si 3.25 -1.15 1.80", "Si 3.28 1.11 1.82", "Si 3.20 -1.18 -1.94", "Si -1.48 -3.29 -1.72", "Si 0.80 3.55 -1.86", "Si -1.41 -3.24 2.16", "Si 0.42 0.04 -4.12", "Si -0.39 4.17 0.07"]}, "in_the_perfect_crystal": {"nearest_atoms": "4 Si at 2.33–2.34 Å", "ang_off_its_site": 0.15, "host_atoms_that_moved_over_0.3_bonds": 0, "Lowdin_charge_e": 0.39, "moment_added_to_the_cell_muB": 0.0, "relaxation_volume_from_the_cell's_pressure_ang3": -2.2, "atoms": ["Pt 0.00 0.00 0.00", "Si -0.20 2.31 -0.24", "Si -2.23 -0.66 -0.21", "Si 1.21 -0.95 1.76", "Si 1.05 -0.81 -1.93", "Si -0.01 -0.05 3.64", "Si 2.10 3.04 -0.15", "Si -1.18 3.12 1.76", "Si -2.20 -3.07 -0.14", "Si -3.36 0.00 1.76", "Si 3.36 -0.06 1.83", "Si 3.29 -0.04 -2.02", "Si -0.05 -0.02 -3.90", "Si 1.08 -3.17 -2.02", "Si 1.13 -3.26 1.84", "Si -3.42 0.01 -2.10", "Si -1.22 3.19 -2.13"]}}, "run_times": ["r²SCAN relaxation of the host alone in the dipole's cell, with a search for lower electronic states, in our DFT code (624 atoms): 403 s on 32 vCPUs (AMD EPYC).", "a search of a defect's sites and shapes, with the learned potential PET-MAD, 2 runs (576 to 624 atoms): 251 to 260 s each on 16 vCPUs (AMD EPYC, Intel Xeon).", "r²SCAN relaxation of the defect in the dipole's cell, with a search for lower electronic states, in our DFT code, 19 runs (624 atoms): 721 to 1,876 s each on 32 vCPUs (AMD EPYC, Intel Xeon).", "relaxations with a learned potential, and not DFT, 10 runs (576 to 624 atoms): 5 to 14 s each on one shared H100.", "r²SCAN relaxation of the defect in the dipole's cell, with a search for lower electronic states, in our DFT code (624 atoms): 53 s on one H100.", "r²SCAN relaxation of the host after the guest has left, in the dipole's cell, with a search for lower electronic states, in our DFT code, 3 runs (624 atoms): 29 to 30 s each on one H100.", "HSE06 single point of the defect in the dipole's cell, with a search for lower electronic states, in our DFT code, 2 runs (624 atoms): 57 to 62 s each on one H200.", "HSE06 single point of the host alone in the dipole's cell, with a search for lower electronic states, in our DFT code (624 atoms): 51 s on one H200.", "HSE06 single point of the defect in the dipole's cell, with a search for lower electronic states, in our DFT code (624 atoms): 64 s on one H100.", "r²SCAN relaxation of carriers that the clean core traps, in the dipole's cell, with a search for lower electronic states, in our DFT code, 2 runs (624 atoms): 420 to 443 s each on 32 vCPUs (AMD EPYC).", "dielectric-dependent r²SCAN hybrid single point of the defect in the dipole's cell, with a search for lower electronic states, in our DFT code (624 atoms): 77 s on one H200.", "dielectric-dependent r²SCAN hybrid single point of the host alone in the dipole's cell, with a search for lower electronic states, in our DFT code (624 atoms): 70 s on one H100.", "r²SCAN relaxation of the host alone in the perfect supercell, with a search for lower electronic states, in our DFT code (576 atoms): 321 s on 32 vCPUs (AMD EPYC).", "r²SCAN relaxation of the defect in the perfect supercell, with a search for lower electronic states, in our DFT code, 5 runs (576 atoms): 577 to 1,567 s each on 32 vCPUs (AMD EPYC).", "HSE06 single point of the defect in the perfect supercell, with a search for lower electronic states, in our DFT code, 5 runs (576 atoms): 54 to 64 s each on one H100.", "HSE06 single point of the host alone in the perfect supercell, with a search for lower electronic states, in our DFT code (576 atoms): 47 s on one H100.", "dielectric-dependent r²SCAN hybrid single point of the defect in the perfect supercell, with a search for lower electronic states, in our DFT code (576 atoms): 81 s on one H100.", "dielectric-dependent r²SCAN hybrid single point of the host alone in the perfect supercell, with a search for lower electronic states, in our DFT code (576 atoms): 56 s on one H200."]}